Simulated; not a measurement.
{"formula": "Li2CdGeF8", "space_group": "Cmmm", "property": "relaxed structure and formation energy", "method": {"name": "r²SCAN", "program": "dft", "known_error": "On oxides and halides in our tests, it missed measured formation enthalpies by 0.07 eV per atom and volumes by 1% on average. Its competing phases and elements may have used any of our builds. Put on one zero, their energies agreed within 0.13 meV per atom in nine of ten, but about one magnetic run in fifty ended in another state."}, "notes": ["A learned potential took the relaxation's first steps, and DFT finished it. No distortion of lower symmetry was looked for, except any that an order of spins or orbitals brings, so the crystal may be unstable against one.", "The hull is built from a list of measured and predicted phases of these elements, in the same method. Most of those were relaxed by a learned potential and then loosely by DFT, which in a few left the potential's cell as it was.", "A label such as F1 counts that element's sites, in the structure's order.", "The formation energy is relative to bcc Li, hcp Cd, diamond Ge and F₂ molecules.", "Our list of phases has no other structure of this formula, so none was compared.", "The gap of a halide in r²SCAN is typically 25 to 35% too narrow, by our tests."], "values": {"formation_energy_eV_per_atom": -2.782, "energy_above_hull_meV_per_atom": 68, "cohesive_energy_eV_per_atom": 4.04, "band_gap_eV": 5.0, "gap_is_direct": false, "least_direct_gap_eV": 5.77, "density_g_per_cm3": 4.19, "volume_Å3_per_atom": 11.58, "magnetic_order": "none", "dimensions_of_bonding": 3, "is_polar": false, "nearest_neighbours_Å": {"Ge–F": 1.78, "Li–F": 1.95, "Cd–F": 2.09}, "neighbours": {"Li": "6 F (2 at 1.95, 2 at 1.99 and 2 at 2.34 Å) [LiF₆ octahedron, uneven bonds, angles 78 to 100°]", "Cd": "6 F (2 at 2.09 and 4 at 2.33 Å)", "Ge": "6 F (2 at 1.78 and 4 at 1.82 Å) [GeF₆ octahedron]", "F1": "2 Li at 1.95 Å and 1 Cd at 2.09 Å", "F2": "1 Ge at 1.78 Å and 2 Li at 2.34 Å", "F3": "1 Ge at 1.82 Å, 1 Li at 1.99 Å and 1 Cd at 2.33 Å"}, "shortest_distances_of_other_pairs_Å": {"Li–Li": 3.02, "Cd–Ge": 3.27, "Li–Cd": 3.54, "Li–Ge": 3.65}, "lowest_mixture_of_other_formulas": [{"formula": "Li2GeF6", "space_group": "P4_2/mnm", "share_of_atoms": 0.75, "formation_energy_eV_per_atom": -2.968, "structure_is_from": "the Materials Project"}, {"formula": "CdF2", "space_group": "Fm-3m", "share_of_atoms": 0.25, "formation_energy_eV_per_atom": -2.495, "structure_is_from": "the Materials Project"}], "energy_above_that_mixture_meV_per_atom": 68}, "structure": {"cell": {"a": 6.403, "b": 6.637, "c": 6.54}, "sites": [["Li", "4k", 0, 0, 0.2306], ["Cd", "2b", 0.5, 0, 0], ["Ge", "2c", 0.5, 0, 0.5], ["F", "4i", 0, 0.1853, 0], ["F", "4j", 0, 0.2324, 0.5], ["F", "8o", 0.3029, 0, 0.2989]], "relaxed_in": "r²SCAN", "before_relaxation": {"source": "a calculated one from the Alexandria database", "space_group": "Cmmm", "cell": {"a": 6.589, "b": 6.741, "c": 6.662}, "sites": [["Li", "4k", 0, 0, 0.2325], ["Cd", "2b", 0.5, 0, 0], ["Ge", "2c", 0.5, 0, 0.5], ["F", "4i", 0, 0.186, 0], ["F", "4j", 0, 0.2323, 0.5], ["F", "8o", 0.3047, 0, 0.2993]]}}, "notes_on_the_results": {"notes": ["Through its 6 F, Li shares edges with 2 Li, and corners with 4 Cd and 4 Ge. Through its 6 F, Cd shares edges with 2 Ge, and corners with 8 Li. Through its 6 F, Ge shares edges with 2 Cd, and corners with 8 Li.", "No moments survive from a start with parallel spins.", "The band gap is indirect, from the zone-boundary point k = (0.5, 0.5, 0.5) to Γ. The least direct gap lies at a point near k = (0, 0.22, 0). Here k is in the reciprocal axes of the conventional cell."]}, "run_times": {"relaxation_and_ground_state": ["The learned potential PET-MAD, first guess at the structure, which DFT may not use (12 atoms): 10 s on 4 vCPUs (AMD EPYC).", "r²SCAN single point, 2 runs (12 atoms): 16 s (72 k-points, spin-polarised) and 18 s (256 k-points) on 4 vCPUs (Intel Xeon).", "r²SCAN relaxation (12 atoms, 72 k-points, 5 steps): 16 s on 4 vCPUs (Intel Xeon).", "r²SCAN single point with band energies, 3 runs (12 atoms, 72 k-points): from 12 s (bands at 20 k-points) to 20 s (bands at 100 k-points) on 4 vCPUs (Intel Xeon), summing to 49 s.", "Together these used 7.3 vCPU-minutes."]}}